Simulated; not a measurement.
{"formula": "NbPd4Au", "space_group": "C2/m", "property": "plasma frequency and Fermi velocity", "method": {"name": "r²SCAN", "program": "The DFT code and BoltzTraP2 26.3.1", "known_error": "In our tests on 28 metals, its plasma frequencies missed the measured ones by 13% in the median and were mostly too high, most of all in the magnets Fe and FeSn, at 1.7 and 2.6 times the measured."}, "notes": ["BoltzTraP2 interpolated the bands from 1672 irreducible k-points. The sums over the Fermi surface are at 300 K, without spin–orbit coupling. The plasma frequency is Drude's, unscreened. All electrons are taken to have one mean free path λ, which isn't calculated. Correlations that make electrons heavier are left out."], "structure": {"cell": {"a": 4.863, "b": 8.391, "c": 4.832, "beta": 108.37}, "sites": [["Nb", "2a", 0, 0, 0], ["Pd", "4g", 0, 0.3333, 0], ["Pd", "4h", 0, 0.1636, 0.5], ["Au", "2d", 0, 0.5, 0.5]], "relaxed_in": "r²SCAN", "starting_structure": "a calculated one from the Alexandria database"}, "values": {"plasma_frequency_eV": 3.68, "rms_fermi_velocity_1e5_m_per_s": 3.25, "resistivity_times_mean_free_path_1e-16_ohm_m2": 13.1, "lowest_plasma_frequency_eV": 3.38, "highest_plasma_frequency_eV": 4.19, "resistivity_times_mean_free_path_along_best_axis_1e-16_ohm_m2": 10.2, "resistivity_times_mean_free_path_along_worst_axis_1e-16_ohm_m2": 15.3}, "ground_state": {"method": "r²SCAN", "program": "dft", "energy_above_hull_meV_per_atom": 83, "magnetic_order": "none"}, "notes_on_the_results": {"notes": ["The plasma frequency is 4.19 eV along [101], 3.43 along b and 3.38 along [10−1], with a root mean square of 3.68. On their own k-mesh, these sums have 0.77 states per eV and atom at the Fermi level.", "The resistivity times λ is 10.2 × 10⁻¹⁶ Ω m² at 2° from [101], 15.1 along b and 15.3 at 2° from [10−1], with a harmonic mean of 13.1."]}, "run_times": {"this_property": ["r²SCAN single point with band energies (6 atoms, 8×8×8 k-mesh, bands at 228 k-points): 20 s on 4 vCPUs (AMD EPYC).", "r²SCAN single point with band energies, 5 runs (6 atoms, 8×8×8 k-mesh): from 10 s to 15 s (both of those: bands at 836 k-points) on 16 vCPUs, summing to 60 s.", "BoltzTraP2, band interpolation and Boltzmann transport, 3 runs (6 atoms, 4 bands): from 5 s (228 irreducible k-points) to 13 s (1,672 irreducible k-points) on 4 vCPUs (Intel Xeon), summing to 25 s.", "Together these used 19 vCPU-minutes."]}}